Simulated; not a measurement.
{"formula": "Y2ScAs3", "space_group": "P-3m1", "property": "electric field gradients and quadrupole couplings", "method": {"name": "r²SCAN", "program": "dft", "known_error": "In our tests on 74 crystals, 83 quadrupole couplings of various elements lay typically 10% from the measured ones, and within 25% four times in five, though small ones can be far off."}, "notes": ["The gradients are for atoms at rest. Vzz is the tensor's principal value of largest size. A coupling is the size of eQVzz/h, for the isotope's tabulated quadrupole moment Q (Stone, IAEA, INDC(NDS)-0833, 2021). A site's number counts its element's sites in the structure's order."], "caution": "Some of these results are doubtful; see the notes after them.", "values": {"sites": {"Y": {"Vzz_1e21_V_per_m2": 0.06, "asymmetry": 0.0}, "Sc": {"Vzz_1e21_V_per_m2": 0.03}, "As1": {"Vzz_1e21_V_per_m2": 0.54, "asymmetry": 0.0, "Vzz_axis": "along c", "isotope": "75As", "quadrupole_coupling_size_MHz": 4.03, "highest_NQR_line_MHz": 2.01}, "As2": {"Vzz_1e21_V_per_m2": -0.08, "asymmetry": 0.0, "Vzz_axis": "along c", "isotope": "75As", "quadrupole_coupling_size_MHz": 0.586, "highest_NQR_line_MHz": 0.293}}}, "structure": {"cell": {"a": 4.041, "c": 9.879}, "sites": [["Y", "2d", "1/3", "2/3", 0.3274], ["Sc", "1a", 0, 0, 0], ["As", "1b", 0, 0, 0.5], ["As", "2d", "1/3", "2/3", 0.8461]], "relaxed_in": "r²SCAN", "starting_structure": "a calculated one from the Open Quantum Materials Database"}, "ground_state": {"method": "r²SCAN", "program": "dft", "energy_above_hull_meV_per_atom": 15, "magnetic_order": "none"}, "notes_on_the_results": {"notes": ["At As2, a coarser mesh of k-points changes the gradient by 13%.", "By Löwdin's projections, As1's p orbital along the axis of Vzz holds 1.36 electrons, and the two across it 1.36 each on average; As2's p orbital along the axis of Vzz holds 1.37 electrons, and the two across it 1.38 each on average. These counts move charge from anions to cations, so they compare only between sites with like neighbours, and to about 0.03 electron. In our tests an imbalance of under 0.2 electron followed the gradient poorly.", "At Y and Sc, a coarser mesh of k-points may change the gradient by up to a quarter, or by 0.04 × 10²¹ V/m² where it is small.", "At Sc the asymmetry comes out as 0.00, and 45Sc's coupling and highest NQR line as 0.168 and 0.036 MHz. Only Vzz is given as a value, and it shows only that the gradient is near zero, since in a metal so small a one may be mostly the k-mesh's noise."]}, "run_times": {"this_property": ["r²SCAN single point with electric field gradients (6 atoms, 3,087 k-points): 11 s on 16 vCPUs (AMD EPYC).", "r²SCAN single point with electric field gradients (6 atoms, 1,701 k-points): 18 s on 4 vCPUs (AMD EPYC).", "r²SCAN single point (6 atoms, 576 k-points): 12 s on 4 vCPUs (AMD EPYC).", "Together these used 4.9 vCPU-minutes."]}}